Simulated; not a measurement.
{"formula": "Na2Tl3InBr6", "space_group": "C2/m", "property": "spin–orbit splittings at the band edges", "method": {"name": "r²SCAN with spin–orbit coupling", "program": "dft", "known_error": "In our tests on 11 semiconductors with no atom heavier than tellurium, r²SCAN's split-off energies were typically 5% under the measured ones (in Carrier and Wei, arXiv:cond-mat/0403409), while its gaps are usually too narrow, and its spin splittings have had only one test against measurement (Sakano et al., arXiv:1205.3005)."}, "notes": ["The bands, and so the gap, were made self-consistent with spin–orbit coupling, with no atom moved.", "The crystal has an inversion, which with time reversal keeps every level twofold, so no band's spins are split.", "Coordinates of k are in the reciprocal axes of the conventional cell.", "The remaining notes are on the crystal's structure and ground state.", "Without spin–orbit coupling, the gap in r²SCAN+rVV10 of a halide of Tl or Pb is typically about 10% too narrow.", "With spin–orbit coupling a gap in r²SCAN+rVV10 is usually too narrow, so it needn't be nearer the real one than the gap without."], "values": {"r²SCAN_gap_without_the_coupling_eV": 2.06, "r²SCAN_gap_with_the_coupling_eV": 1.92, "valence_top_at": "Γ", "conduction_bottom_at": "zone-boundary point k = (0.5, 0.5, 0)", "valence_spin_splitting_meV": 0, "valence_spin_splitting_coefficient_α_eV_Å": 0, "conduction_spin_splitting_meV": 0, "conduction_spin_splitting_coefficient_α_eV_Å": 0}, "structure": {"cell": {"a": 19.611, "b": 4.432, "c": 9.134, "beta": 103.24}, "sites": [["Na", "4i", 0.3269, 0, 0.1591], ["Tl", "2a", 0, 0, 0], ["Tl", "4i", 0.3388, 0, 0.669], ["In", "2c", 0, 0, 0.5], ["Br", "4i", 0.1733, 0, 0.6124], ["Br", "4i", 0.1736, 0, 0.069], ["Br", "4i", 0.4805, 0, 0.2427]], "relaxed_in": "r²SCAN+rVV10", "starting_structure": "a calculated one from the Alexandria database"}, "ground_state": {"method": "r²SCAN+rVV10", "program": "dft", "energy_above_hull_meV_per_atom": 41, "magnetic_order": "none"}, "notes_on_the_results": {"notes": ["Without the coupling, neither edge is a threefold level that lies clear of the other bands, so no split-off energy is given."]}, "run_times": {"this_property": ["r²SCAN single point, 2 runs (12 atoms): 8 s (24 k-points) and 19 s (108 k-points) on 4 vCPUs (Intel Xeon).", "r²SCAN single point with band energies (12 atoms, 24 k-points, bands at 65 k-points): 10 s on 16 vCPUs (Intel Xeon).", "r²SCAN single point with band energies, 2 runs (12 atoms, 24 k-points): 16 s (bands at 29 k-points) and 17 s (bands at 15 k-points) on 4 vCPUs (Intel Xeon).", "r²SCAN+SOC single point with band energies (12 atoms, 24 k-points, with a search for the band edges over many further k-points): 15 s on 16 vCPUs (Intel Xeon).", "Together these used 11 vCPU-minutes."]}}